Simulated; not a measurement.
{"reaction": "[Hf(H₃SiO₄)(OH)(H₂O)₅]²⁺ + H₄SiO₄ ⇌ [Hf(H₃SiO₄)₂(H₂O)₆]²⁺", "what": "Exchange of hydroxide, oxide or water for H₄SiO₄, to give Hf(IV) with 2 × silicate, at a net charge of +2", "ligand": {"name": "silicate", "as_a_neutral_molecule": "H₄SiO₄", "SMILES_without_its_movable_protons,_and_with_its_donors_numbered": "[O-:1][Si]([O-:2])([O-:3])[O-:4]"}, "about": "An equilibrium in water at 25 °C and infinite dilution, of the sort that decides what wet etches, cleans and polishes dissolve and keep in solution. A complex here has one central atom, and is given in its lowest form found, with whatever number of bound waters that has. Ions and ligands are crossed to fill series, so many of these species would really precipitate, polymerise or react further, or form too slowly to be seen, and none of that is considered.", "series": ["Exchange of hydroxide, oxide or water for H₄SiO₄, to give M(IV) with 2 × silicate, at a net charge of +2", "Exchange of hydroxide, oxide or water for L, with a charge of 0, to give Hf(IV) with 2 × L, at a net charge of +2", "Exchange of hydroxide, oxide or water for H₄SiO₄, to give Hf(IV) with n × silicate, at a net charge of +2", "Exchange of hydroxide, oxide or water for H₄SiO₄, to give Hf(IV) with 2 × silicate, at a net charge of q"], "method": {"solvent": "There are two models of the water, both inside a continuum. The fuller one gives each solute 12 explicit outer waters, beyond any that are bound to its centre. The other has no outer waters. The continuum has no hydrogen bonds, and hydrates small or highly charged ions too weakly, so without outer waters a reaction that neutralises charge is often too favourable by many powers of ten.", "structures": "The learned potential OrbMol-v2, with a cheap continuum and corrections from DFT, searched the number of bound waters, the donors, the protons' places, the shape and the conformation. The lowest forms were then relaxed in B3LYP-D4 by PySCF, in C-PCM water with SMD's radii, with def2-SVP on H to F, def2-TZVP on heavier atoms (less the main groups' f functions), and diffuse functions on N, chalcogens and halogens. They were ranked by their free energy in ωB97M-V, the main method, less 8 kJ/mol for each bound water, which is our estimate of its gain from outer waters. The lowest was given outer waters, as were any close second and any likely form with one or two more bound waters, which may last only among outer ones. The lowest of those was then taken, by that method and the potential's vibrations, or by DFT's own where those were in doubt. It's used in every method. The model with no outer waters uses the form from which that cluster was begun, which needn't be its own lowest. Except under its clusters, a species is described below as it is with no outer waters.", "outer_waters": "The learned potential searched about 250 arrangements of the outer waters on that form, and B3LYP-D4 relaxed the whole of the likeliest cluster in which the solute keeps its protons and ligands. Its vibrations are from one-sided differences of DFT's forces, less the potential's estimate of their anharmonic error. A solute X has the chemical potential of X(H₂O)₁₂, less that of (H₂O)₁₂ at a twelfth of the liquid's concentration. One minimum so stands for the liquid's many arrangements. Bound waters may come off as it relaxes, which leaves more than 12 outer ones, and those further ones are subtracted at water's own chemical potential. The solute's conformation isn't searched again among the waters, so it may keep an inner hydrogen bond that they would really open. A free ligand, or an ion with only water's ligands, usually has the mean of two or three independent searches. Any CCSD(T) value with outer waters is ωB97M-V's, plus what CCSD(T) changes in the reaction without them, in which each proton is for this counted as H₃O⁺ less H₂O. There is none if a species has another form among the waters.", "free_energies": "All methods share the terms for nuclear motion: a rigid rotor with B3LYP-D4's unscaled harmonic vibrations, from differences of its forces, with Grimme's free-rotor entropy for modes under about 100 cm⁻¹. Small imaginary wavenumbers, which waters' nearly free turns often give, count as real. The terms include the spin's multiplicity and the symmetry number, which for a complex and its clusters is that of its donors on the nearest ideal polyhedron, halved if it's chiral and its ligand isn't. A linear complex has the whole molecule's, if that is larger. Other forms, conformers and orbital degeneracy aren't counted. Solutes are at 1 mol/L, and water is the pure liquid.", "stand_ins": "So it searched again, with a closed-shell element standing in for the centre, for the outer waters of [Hf(H₃SiO₄)(OH)(H₂O)₅]²⁺, and for the outer waters of [Hf(H₃SiO₄)₂(H₂O)₆]²⁺. DFT relaxed both results with the real element, and the second was taken if it was clearly lower or a new form.", "energies": "Final energies are single points by PySCF, in the def2-TZVPD basis with density fitting, in SMD's continuum of water at 25 °C, with SMD18's radii for Br and I and at least 2 Å for each metal. Elements past Kr have def2's scalar-relativistic core potentials, and there is no other relativity, no spin–orbit coupling and no counterpoise correction. The second continuum is C-PCM, with 1.2 times the van der Waals radii (1.32 Å for H, and at least 2.4 Å for metals) and no surface tensions. The values in a vacuum are on the same structures. There most ions with two or more negative charges don't bind their last electrons, which only the basis holds in.", "water": "With outer waters, a water molecule's chemical potential is the step from (H₂O)₁₂ to (H₂O)₁₃, by the means of about 16 searches of each. Without them, it's that of one molecule in the continuum, at 55.34 mol/L.", "properties": "Charges, spins and Wiberg's bond orders are of ωB97M-V's orbitals in SMD, in intrinsic atomic orbitals that are built on the free atoms' Hartree–Fock orbitals. The frontier levels are that calculation's too, where the lowest empty one is often a diffuse state, and the dipole is about the centre of mass.", "tests": "Of 464 species that were searched again with twice the starts, 13 came out over 14 kJ/mol lower with outer waters, which is 2.5 powers of ten in a constant, and 13 as much higher. The largest fall was 25 kJ/mol. Of 925 searches of outer waters on ions that had several, 1 ended over 25 kJ/mol above their middle one, or the lower of two. Such a stray is left out, but wouldn't be noticed in a complex with a ligand, which nearly always has only one. In 189 reactions with no outer waters, ωB97M-V/def2-QZVPPD was 2.9 kJ/mol from the main method on average (4.2% of their free energies' mean size). In 189 reactions with no outer waters, ωB97M-V by Psi4 was 0.9 kJ/mol from the main method on average (1.3% of their free energies' mean size).", "runs": "The runs below include those on rival forms, whose warnings needn't apply to the forms that are used."}, "results": [{"model": "with 12 outer waters", "equation": "[Hf(H₃SiO₄)(OH)(H₂O)₅]²⁺ + H₄SiO₄ ⇌ [Hf(H₃SiO₄)₂(H₂O)₆]²⁺", "known_error": "We found too few measured constants of this sort to check it. As a rough guide, this is the check of our binding constants. Against 553 binding constants that were measured, or follow from measured constants, ωB97M-V's values with 12 outer waters were 2.5 powers of ten off on average (50% of their mean size), with a mean error of +1.8.", "scatter": "Independent searches of one solute's outer waters scatter by about 6 kJ/mol, which here is a standard deviation of about 1.5 in the value.", "log₁₀ K of exchange": {"ωB97M-V": 3.3, "PBE0-D3(BJ)": 0.4, "r²SCAN-D4": 0.7}, "agreement": "The 3 methods agree in sign, and span 2.9, or 88% of ωB97M-V's value. They share the structures and the model of the water, whose errors aren't in that spread."}, {"model": "with no outer waters", "equation": "[Hf(H₃SiO₄)(OH)(H₂O)₅]²⁺ + H₄SiO₄ ⇌ [Hf(H₃SiO₄)₂(H₂O)₆]²⁺", "known_error": "We found too few measured constants of this sort to check it. As a rough guide, this is the check of our binding constants. Against 553 binding constants that were measured, or follow from measured constants, ωB97M-V's values with no outer waters were 9.3 powers of ten off on average (185% of their mean size), with a mean error of +9.3.", "log₁₀ K of exchange": {"ωB97M-V": 1.1, "PBE0-D3(BJ)": 0.1, "r²SCAN-D4": 0.9, "LC-ωPBE-D3(BJ)": 0.6}, "agreement": "The 4 methods agree in sign, and span 1.0, or 91% of ωB97M-V's value. They share the structures and the model of the water, whose errors aren't in that spread.", "in_another_continuum": {"ωB97M-V in C-PCM": 3.2}}], "free_energy's_parts_kJ_per_mol": {"ωB97M-V energy in a vacuum": -111.2, "ωB97M-V SMD solvation": 30.3, "B3LYP-D4 nuclear motion, with spin and symmetry": 74.5, "total with no outer waters": -6.4, "ωB97M-V change to the model with outer waters": -12.5, "total with 12 outer waters": -18.8}, "species": [{"species": "[Hf(H₃SiO₄)(OH)(H₂O)₅]²⁺", "spin": "singlet", "coordination_number": 7, "shape": "distorted pentagonal bipyramidal", "opposite_each_other": ["H₂O and OH"], "bonds_to_the_centre": [{"donor": "O of H₃SiO₄", "B3LYP-D4_lengths_Å": [2.015], "ωB97M-V_bond_orders": [0.77]}, {"donor": "OH", "B3LYP-D4_lengths_Å": [1.972], "ωB97M-V_bond_orders": [0.94]}, {"donor": "H₂O", "B3LYP-D4_lengths_Å": [2.22, 2.255, 2.267, 2.307, 2.313], "ωB97M-V_bond_orders": [0.42, 0.38, 0.35, 0.34, 0.33]}], "ωB97M-V_charges_e": {"Hf": 1.8, "H₃SiO₄": -0.43, "H₂O, on average": 0.21, "OH": -0.41}, "the_ligands'_movable_protons_are_on": {"O": 3}, "most_positive_proton": {"on": "O", "ωB97M-V_charge_e": 0.45, "B3LYP-D4_bond_length_Å": 0.972}, "ωB97M-V_levels_eV": {"highest filled": -11.281, "lowest empty": 0.287}, "ωB97M-V_dipole_D": 21.88, "ωB97M-V_SMD_solvation_energy_kJ_per_mol": -996.5, "B3LYP-D4_zero_point_energy_kJ_per_mol": 482.1, "symmetry_number": 1, "searched": {"relaxations by the learned potential": 440, "constitutions ranked by DFT": 34, "forms that DFT began to relax": 9}, "other_forms": [{"form": "[Hf(H₃SiO₄)(OH)(H₂O)₆]²⁺", "spin": "singlet", "shape": "dodecahedral", "donors": {"O of H₃SiO₄": 1, "H₂O": 6, "OH": 1}, "the_ligands'_movable_protons_are_on": {"O": 3}, "free_energy_above_it_with_no_outer_waters_kJ_per_mol": {"ωB97M-V": 7.7, "PBE0-D3(BJ)": 16.2, "r²SCAN-D4": 8.1, "LC-ωPBE-D3(BJ)": 15.2}}, {"form": "[Hf(H₃SiO₄)(OH)(H₂O)₄]²⁺", "spin": "singlet", "shape": "octahedral", "donors": {"O of H₃SiO₄": 1, "H₂O": 4, "OH": 1}, "the_ligands'_movable_protons_are_on": {"O": 3}, "free_energy_above_it_with_no_outer_waters_kJ_per_mol": {"ωB97M-V": 4.3, "PBE0-D3(BJ)": 0.1, "r²SCAN-D4": 7.8, "LC-ωPBE-D3(BJ)": -1.5}}], "forms_compared_with_outer_waters": {"about": "Each is from its own search, and as DFT left it. Their free energies are by ωB97M-V and the learned potential's vibrations, and are unsure by about 10 kJ/mol. ", "forms": [{"form": "[Hf(H₃SiO₄)(OH)(H₂O)₅]²⁺", "spin": "singlet", "shape": "capped trigonal prismatic", "donors": {"O of H₃SiO₄": 1, "H₂O": 5, "OH": 1}, "the_ligands'_movable_protons_are_on": {"O": 3}, "free_energy_kJ_per_mol": 0}, {"form": "[Hf(H₃SiO₄)(OH)(H₂O)₆]²⁺", "spin": "singlet", "shape": "dodecahedral", "donors": {"O of H₃SiO₄": 1, "H₂O": 6, "OH": 1}, "the_ligands'_movable_protons_are_on": {"O": 3}, "free_energy_kJ_per_mol": 15}]}, "its_clusters_with_outer_waters": [{"hydrogen_bonds_given_to_the_outer_waters": 12, "hydrogen_bonds_taken_from_them": 3, "ωB97M-V_charge_on_them_e": 0.77, "B3LYP-D4_bonds_to_the_centre_Å": {"O of H₃SiO₄": [2.009], "OH": [2.005], "H₂O": [2.2, 2.266, 2.279, 2.293, 2.321]}, "ωB97M-V_chemical_potential_less_that_with_no_outer_waters_kJ_per_mol": -45.1}]}, {"species": "H₄SiO₄", "spin": "singlet", "the_ligands'_movable_protons_are_on": {"O": 4}, "most_positive_proton": {"on": "O", "ωB97M-V_charge_e": 0.428, "B3LYP-D4_bond_length_Å": 0.969}, "ωB97M-V_most_negative_donor's_charge_e": -0.92, "ωB97M-V_levels_eV": {"highest filled": -11.719, "lowest empty": 0.585}, "ωB97M-V_dipole_D": 0.04, "ωB97M-V_SMD_solvation_energy_kJ_per_mol": -61.8, "B3LYP-D4_zero_point_energy_kJ_per_mol": 146.7, "symmetry_number": 2, "searched": {"relaxations by the learned potential": 176, "constitutions ranked by DFT": 1, "forms that DFT began to relax": 5}, "its_clusters_with_outer_waters": [{"hydrogen_bonds_given_to_the_outer_waters": 4, "hydrogen_bonds_taken_from_them": 5, "ωB97M-V_charge_on_them_e": 0.13, "ωB97M-V_chemical_potential_less_that_with_no_outer_waters_kJ_per_mol": 3.9}, {"hydrogen_bonds_given_to_the_outer_waters": 4, "hydrogen_bonds_taken_from_them": 5, "ωB97M-V_charge_on_them_e": 0.13, "ωB97M-V_chemical_potential_less_that_with_no_outer_waters_kJ_per_mol": 3.7}, {"hydrogen_bonds_given_to_the_outer_waters": 4, "hydrogen_bonds_taken_from_them": 5, "ωB97M-V_charge_on_them_e": 0.12, "ωB97M-V_chemical_potential_less_that_with_no_outer_waters_kJ_per_mol": 6.5}]}, {"species": "[Hf(H₃SiO₄)₂(H₂O)₆]²⁺", "spin": "singlet", "coordination_number": 8, "shape": "dodecahedral", "bonds_to_the_centre": [{"donor": "O of H₃SiO₄", "B3LYP-D4_lengths_Å": [2.017, 2.022], "ωB97M-V_bond_orders": [0.77, 0.75]}, {"donor": "H₂O", "B3LYP-D4_lengths_Å": [2.281, 2.283, 2.293, 2.313, 2.335, 2.349], "ωB97M-V_bond_orders": [0.36, 0.36, 0.36, 0.34, 0.33, 0.31]}], "ωB97M-V_charges_e": {"Hf": 1.75, "H₃SiO₄, on average": -0.46, "H₂O, on average": 0.19}, "the_ligands'_movable_protons_are_on": {"O": 6}, "most_positive_proton": {"on": "O", "ωB97M-V_charge_e": 0.444, "B3LYP-D4_bond_length_Å": 0.971}, "ωB97M-V_levels_eV": {"highest filled": -11.109, "lowest empty": 0.251}, "ωB97M-V_dipole_D": 29.25, "ωB97M-V_SMD_solvation_energy_kJ_per_mol": -1028.0, "B3LYP-D4_zero_point_energy_kJ_per_mol": 648.8, "symmetry_number": 1.0, "searched": {"relaxations by the learned potential": 308, "constitutions ranked by DFT": 25, "forms that DFT began to relax": 9}, "other_forms": [{"form": "[Hf(H₃SiO₄)₂(H₂O)₅]²⁺", "spin": "singlet", "shape": "pentagonal bipyramidal", "donors": {"O of H₃SiO₄": 2, "H₂O": 5}, "the_ligands'_movable_protons_are_on": {"O": 6}, "free_energy_above_it_with_no_outer_waters_kJ_per_mol": {"ωB97M-V": -14.5, "PBE0-D3(BJ)": -22.4, "r²SCAN-D4": -14.6, "LC-ωPBE-D3(BJ)": -20.9}}], "B3LYP-D4_harmonic_wavenumbers_cm⁻¹": "40 52 57 68 77 94 104 111 131 143 148 154 165 166 178 183 186 189 202 207 213 217 222 226 236 247 258 263 272 282 287 291 300 305 306 316 327 330 339 342 349 375 377 393 394 405 413 419 422 457 472 488 580 619 630 640 651 654 719 747 770 777 791 797 826 835 850 868 886 889 928 947 976 1026 1031 1540 1565 1573 1588 1612 1623 3445 3459 3520 3738 3742 3743 3745 3794 3795 3797 3812 3815 3816 3818 3818 3824 3827 3828", "B3LYP-D4_atoms_Å": "Hf 0.000 0.000 0.000; O -0.839 0.587 1.738; Si -1.582 0.109 3.083; O -0.537 -0.903 3.894; O -2.946 -0.747 2.820; O -2.057 1.361 4.023; O -1.496 -1.296 -0.412; Si -2.021 -2.791 -0.186; O -0.784 -3.745 -0.719; O -2.386 -3.118 1.389; O -3.439 -3.102 -0.938; O -1.739 1.231 -0.900; O 0.431 2.304 0.146; O 0.576 -1.634 1.502; O 2.207 0.284 0.510; O 1.052 -1.737 -1.153; O 0.677 0.687 -2.067; H 1.268 -2.301 1.380; H -0.867 -4.709 -0.772; H -1.552 2.100 -1.290; H 2.755 0.910 0.009; H 0.098 -0.517 4.517; H 1.220 2.698 -0.261; H 0.634 1.607 -2.376; H 1.995 -1.916 -1.010; H -3.551 -2.814 -1.856; H -2.859 -1.604 2.349; H -1.668 -3.443 1.955; H -1.533 2.175 4.019; H 0.401 -1.521 2.465; H 1.450 0.274 -2.483; H 0.584 -2.602 -1.091; H 2.770 -0.479 0.718; H 0.396 2.632 1.059; H -2.294 0.746 -1.532", "forms_compared_with_outer_waters": {"about": "Each is from its own search, and as DFT left it. Their free energies are by ωB97M-V and the learned potential's vibrations, and are unsure by about 10 kJ/mol. ", "forms": [{"form": "[Hf(H₃SiO₄)₂(H₂O)₆]²⁺", "spin": "singlet", "shape": "dodecahedral", "donors": {"O of H₃SiO₄": 2, "H₂O": 6}, "the_ligands'_movable_protons_are_on": {"O": 6}, "free_energy_kJ_per_mol": 0}, {"form": "[Hf(H₃SiO₄)₂(H₂O)₅]²⁺", "spin": "singlet", "shape": "pentagonal bipyramidal", "donors": {"O of H₃SiO₄": 2, "H₂O": 5}, "the_ligands'_movable_protons_are_on": {"O": 6}, "free_energy_kJ_per_mol": 32}]}, "its_clusters_with_outer_waters": [{"hydrogen_bonds_given_to_the_outer_waters": 15, "hydrogen_bonds_taken_from_them": 3, "ωB97M-V_charge_on_them_e": 0.89, "B3LYP-D4_bonds_to_the_centre_Å": {"O of H₃SiO₄": [2.004, 2.008], "H₂O": [2.285, 2.295, 2.306, 2.311, 2.35, 2.456]}, "ωB97M-V_chemical_potential_less_that_with_no_outer_waters_kJ_per_mol": -52.8}], "the_first_cluster's_B3LYP-D4_atoms_Å": "Hf 0.000 0.000 0.000; O -1.113 0.606 1.558; Si -1.690 0.545 3.052; O -0.435 0.068 4.037; O -2.904 -0.527 3.245; O -2.278 2.003 3.523; O -1.151 -1.615 -0.288; Si -2.282 -2.700 0.058; O -1.740 -4.182 -0.410; O -2.663 -2.784 1.661; O -3.711 -2.323 -0.656; O -1.827 0.794 -1.171; O 0.052 2.346 -0.129; O 0.709 -1.357 1.919; O 2.033 0.769 0.771; O 1.538 -1.563 -0.679; O 0.686 0.472 -2.128; H 1.657 -1.553 1.992; H -0.934 -4.146 -0.979; H -1.650 1.587 -1.715; H 2.386 1.552 0.269; H 0.323 0.699 4.028; H 0.884 2.726 -0.480; H 0.260 1.252 -2.565; H 2.386 -1.692 -0.199; H -3.605 -1.880 -1.529; H -2.878 -1.335 2.676; H -1.963 -3.224 2.211; H -1.730 2.751 3.195; H 0.461 -0.924 2.768; H 1.662 0.544 -2.317; H 1.219 -2.433 -1.011; H 2.781 0.122 0.832; H -0.114 2.798 0.735; H -2.262 0.149 -1.785; O 3.623 -3.102 -3.028; H 3.977 -3.992 -2.870; H 2.727 -3.126 -2.652; O -0.768 2.534 -3.117; H -0.451 3.440 -2.977; H -1.084 2.507 -4.033; O 3.270 0.920 -2.678; H 3.441 1.104 -3.614; H 3.937 0.238 -2.403; O -0.303 3.577 2.320; H -0.151 4.532 2.373; H 0.462 3.151 2.777; O 1.558 1.851 3.348; H 1.834 1.448 2.494; H 2.375 2.060 3.825; O 4.937 -1.046 -1.833; H 5.874 -1.029 -2.080; H 4.546 -1.843 -2.278; O -2.924 -0.982 -2.920; H -3.449 -0.637 -3.657; H -2.077 -1.315 -3.307; O -0.374 -1.728 -3.595; H 0.063 -0.968 -3.148; H -0.093 -1.684 -4.522; O 2.695 2.812 -0.823; H 3.043 2.269 -1.572; H 3.364 3.481 -0.617; O -0.505 -3.726 2.972; H -0.162 -4.556 2.608; H 0.051 -3.022 2.576; O 0.492 -3.750 -1.969; H 0.900 -4.513 -2.406; H 0.177 -3.149 -2.689; O 3.871 -1.190 0.639; H 4.446 -1.146 -0.166; H 4.359 -1.673 1.321"}], "run_times": ["a search by a learned potential (OrbMol-v2, with a cheap continuum), with single points and forces by B3LYP-D4 in C-PCM water in PySCF, 3 runs (29 to 38 atoms): 464 to 1,253 s each on 16 vCPUs (AMD EPYC, Intel Xeon).", "relaxation of the likeliest forms by B3LYP-D4 in C-PCM water, in PySCF, 2 runs (29 to 35 atoms): 1,012 to 2,281 s each on 16 vCPUs (AMD EPYC).", "a search by a learned potential (OrbMol-v2, with a cheap continuum), with single points by B3LYP-D4 in C-PCM water in PySCF, 2 runs (3 to 9 atoms): 18 to 60 s each on 8 vCPUs (AMD EPYC).", "relaxation of the likeliest forms by B3LYP-D4 in C-PCM water, in PySCF, 2 runs (3 to 9 atoms): 17 to 154 s each on 4 vCPUs (AMD EPYC).", "vibrations by B3LYP-D4 in C-PCM water, in PySCF, 2 runs (3 to 9 atoms): 5 to 172 s each on 4 vCPUs (AMD EPYC).", "def2-TZVPD single points in PySCF, in four functionals in SMD water, and in ωB97M-V also in C-PCM and a vacuum, 7 runs (3 to 26 atoms): 11 to 1,207 s each on 4 vCPUs (AMD EPYC, Intel Xeon).", "def2-TZVPD single points in PySCF, in four functionals in SMD water, and in ωB97M-V also in C-PCM and a vacuum, 6 runs (29 to 35 atoms): 721 to 2,328 s each on 8 vCPUs (AMD EPYC, Intel Xeon).", "vibrations by B3LYP-D4 in C-PCM water, in PySCF, 3 runs (23 to 29 atoms): 699 to 1,887 s each on 16 vCPUs (AMD EPYC, Intel Xeon).", "a search of outer waters by a learned potential (OrbMol-v2, with a cheap continuum), 7 runs (45 to 71 atoms): 722 to 1,918 s each on 32 vCPUs (AMD EPYC, Intel Xeon).", "relaxation with outer waters by B3LYP-D4 in C-PCM water, in PySCF, 8 runs (62 to 71 atoms): 851 to 3,841 s each on 32 vCPUs (AMD EPYC, Intel Xeon).", "a search of outer waters by a learned potential (OrbMol-v2, with a cheap continuum), with a closed-shell stand-in for the centre, 4 runs (62 to 71 atoms): 1,504 to 2,856 s each on 32 vCPUs (AMD EPYC, Intel Xeon).", "def2-TZVPD single points in PySCF, in three functionals in SMD water, 2 runs (62 to 65 atoms): 962 to 1,387 s each on 32 vCPUs (AMD EPYC).", "vibrations with outer waters by B3LYP-D4 in C-PCM water, in PySCF, 13 runs (45 to 71 atoms): 1,294 to 4,544 s each on 32 vCPUs (AMD EPYC, Intel Xeon).", "relaxation with outer waters by B3LYP-D4 in C-PCM water, in PySCF, 3 runs (45 atoms): 342 to 445 s each on 16 vCPUs (AMD EPYC).", "def2-TZVPD single points in PySCF, in three functionals in SMD water, 3 runs (45 atoms): 561 to 586 s each on 16 vCPUs (AMD EPYC, Intel Xeon).", "vibrations by B3LYP-D4 in C-PCM water, in PySCF, 2 runs (32 to 35 atoms): 1,319 to 2,418 s each on 32 vCPUs (AMD EPYC).", "def2-TZVPD single points in PySCF, in three functionals in SMD water, 2 runs (68 to 71 atoms): 1,045 to 1,143 s each on 60 vCPUs (Intel Xeon)."]}